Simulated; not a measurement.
{"formula": "V12InAl3", "space_group": "Pmmm", "property": "altermagnetism and spin splitting", "method": {"name": "r²SCAN", "program": "dft", "known_error": "Its classing of a given order agreed with a second analysis for all 137 antiferromagnets in our tests, so it is as sure as the calculated order and structure."}, "notes": ["In the calculated order, spins are opposed in all of the V1–V1 pairs at 2.36 Å and in all of the V3–V4 pairs at 2.39 Å. An element's sites are numbered as they come in the structure. The real crystal's pattern can be another.", "The remaining notes are on the crystal's structure and ground state.", "r²SCAN can give a metal moments that are too large, or that the real one lacks, and can choose the wrong order."], "caution": "Some of these results are doubtful; see the notes after them.", "values": {"is_altermagnet": false, "largest_spin_moment_within_a_sphere_μB": 1.32, "best_other_order_less_best_altermagnet_meV_per_magnetic_atom": null}, "structure": {"cell": {"a": 4.892, "b": 4.9, "c": 9.769}, "sites": [["V", "2i", 0.2409, 0, 0], ["V", "2j", 0.2545, 0, 0.5], ["V", "2r", 0, 0.5, 0.1311], ["V", "2r", 0, 0.5, 0.3762], ["V", "4v", 0.5, 0.2453, 0.2574], ["In", "1f", 0.5, 0.5, 0], ["Al", "1h", 0.5, 0.5, 0.5], ["Al", "2q", 0, 0, 0.2512]], "relaxed_in": "r²SCAN", "starting_structure": "a calculated one from the Alexandria database"}, "ground_state": {"method": "r²SCAN", "program": "dft", "energy_above_hull_meV_per_atom": 92, "magnetic_order": "antiferromagnetic"}, "notes_on_the_results": {"notes": ["It isn't an altermagnet, since an inversion takes one spin's atoms to the other's, which makes the two spins' bands the same at every k-point. Of the orders that were searched, the best altermagnet lies within 4 meV per V of it, which is too close to rank. That compares the best order of each sort on the structure and k-points of the search's rougher runs, and so leaves out what each gains by relaxing. The two oppose about the same shares of the near pairs of spins, so a list of orders by those shares may show them as one.", "The remaining notes are on the crystal's structure and ground state.", "In its magnetic order, a distortion strains the crystal by up to 1.0% and shifts atoms by up to 0.06 Å, which is averaged out in the structure that is given."]}}